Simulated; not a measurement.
{"formula": "Mg2Rh5GeB2", "space_group": "P4/mbm", "property": "electric field gradients and quadrupole couplings", "method": {"name": "r²SCAN", "program": "dft", "known_error": "In our tests on 74 crystals, 83 quadrupole couplings of various elements lay typically 10% from the measured ones, and within 25% four times in five, though small ones can be far off."}, "notes": ["The gradients are for atoms at rest. Vzz is the tensor's principal value of largest size. A coupling is the size of eQVzz/h, for the isotope's tabulated quadrupole moment Q (Stone, IAEA, INDC(NDS)-0833, 2021). A site's number counts its element's sites in the structure's order."], "caution": "Some of these results are doubtful; see the notes after them.", "values": {"sites": {"Mg": {"Vzz_1e21_V_per_m2": 0.73, "asymmetry": 0.43, "isotope": "25Mg", "quadrupole_coupling_size_MHz": 3.53, "highest_NQR_line_MHz": 1.03}, "Rh1": {"Vzz_1e21_V_per_m2": -3.46, "asymmetry": 0.24}, "Rh2": {"Vzz_1e21_V_per_m2": -1.51, "asymmetry": 0.46}, "Ge": {"Vzz_1e21_V_per_m2": 10.0, "asymmetry": 0.0, "isotope": "73Ge", "quadrupole_coupling_size_MHz": 47.5, "highest_NQR_line_MHz": 7.92}, "B": {"Vzz_1e21_V_per_m2": 0.2, "asymmetry": 0.46, "Vzz_axis": "at right angles to c", "isotope": "11B", "quadrupole_coupling_size_MHz": 0.192, "highest_NQR_line_MHz": 0.099}}}, "structure": {"cell": {"a": 9.331, "c": 2.909}, "sites": [["Mg", "4g", 0.1746, 0.6746, 0], ["Rh", "2c", 0, 0.5, 0.5], ["Rh", "8j", 0.0726, 0.2131, 0.5], ["Ge", "2a", 0, 0, 0], ["B", "4g", 0.375, 0.875, 0]], "relaxed_in": "r²SCAN", "starting_structure": "a measured one from the Crystallography Open Database"}, "ground_state": {"method": "r²SCAN", "program": "dft", "energy_above_hull_meV_per_atom": 0, "magnetic_order": "none"}, "notes_on_the_results": {"notes": ["By Löwdin's projections, B's p orbital along the axis of Vzz holds 0.90 electrons, and the two across it 0.87 each on average. These counts move charge from anions to cations, so they compare only between sites with like neighbours, and to about 0.03 electron. In our tests an imbalance of under 0.2 electron followed the gradient poorly.", "At Mg, Rh1, Rh2 and Ge, a coarser mesh of k-points may change the gradient by up to a quarter, or by 0.04 × 10²¹ V/m² where it is small."]}, "run_times": {"this_property": ["r²SCAN single point with electric field gradients, 2 runs (20 atoms): 11 s (352 k-points) and 18 s (750 k-points) on 16 vCPUs (AMD EPYC).", "r²SCAN single point (20 atoms, 352 k-points): 16 s on 16 vCPUs (AMD EPYC).", "Together these used 12 vCPU-minutes."]}}